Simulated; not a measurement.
{"formula": "RbKC2", "space_group": "Pnma", "property": "band gap", "method": {"name": "HSE06, without phonons or spin–orbit coupling, but for the values that name the coupling", "program": "dft", "known_error": "In our tests on crystals other than halides to which it gave 4 to 6 eV, HSE06 missed 14 measured band gaps by 0.4 eV on average, nearly always too narrow, and 28 edges of absorption by as much, either way."}, "notes": ["HSE06's band edges were sought on its k-mesh, at points where the ground state's bands lie at or near their edges, and where its own levels pointed to a narrower gap. So a place that symmetry doesn't fix is usually taken from those bands, and is only rough.", "Coordinates of k are in the reciprocal axes of the conventional cell."], "structure": {"cell": {"a": 7.84, "b": 5.776, "c": 8.954}, "sites": [["Rb", "4c", 0.0257, 0.25, 0.1787], ["K", "4c", 0.1393, 0.25, 0.5902], ["C", "8d", 0.2367, 0.6411, 0.3967]], "relaxed_in": "r²SCAN", "starting_structure": "a calculated one from the Materials Cloud three-dimensional crystals database, as copied in the data set Massive Atomic Diversity"}, "values": {"band_gap_eV": 5.03, "gap_type": "indirect", "valence_top_at": "near k = (0, 0.4, 0)", "conduction_bottom_at": "near k = (0, 0.5, 0.33)", "least_direct_gap_eV": 5.06, "least_direct_gap_at": "near k = (0, 0.48, 0.34)", "band_gap_with_spin_orbit_eV": 5.03}, "ground_state": {"method": "r²SCAN", "program": "dft", "energy_above_hull_meV_per_atom": 186, "band_gap_eV": 4.12, "magnetic_order": "none"}, "notes_on_the_results": {"notes": ["At their nearest, the two edges' k-points lie 0.26 Å⁻¹ apart.", "Spin–orbit coupling doesn't change the gap in r²SCAN on this structure, and so is taken not to change HSE06's."]}, "run_times": {"this_property": ["HSE06 single point with band energies (16 atoms, 16 k-points, bands at 3 k-points): 10 s on 16 vCPUs (AMD EPYC).", "r²SCAN+SOC single point with band energies (16 atoms, 24 k-points, with a search for the band edges over many further k-points): 16 s on 16 vCPUs (AMD EPYC).", "Together these used 6.9 vCPU-minutes.", "Of these, the runs added for a study of the band edges with spin–orbit coupling (methods run: r²SCAN+SOC) used 4.3 vCPU-minutes.", "A calculation may also rest on runs that weren't added for it."]}}